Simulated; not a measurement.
{"formula": "CsBaF3", "space_group": "C2/c", "property": "effective masses", "method": {"name": "r²SCAN without spin–orbit coupling or phonons, as the bare bands' conductivity masses, averaged over each edge's carriers at 300 K", "program": "The DFT code and BoltzTraP2 26.3.1", "known_error": "We have no test on bands as narrow as its holes', whose masses depend strongly on the functional, and whose real carriers often hop as small polarons, while in our tests the electrons' masses of 12 semiconductors were 8% off HSE06's."}, "notes": ["A carrier's mass is the harmonic mean over directions.", "The distance to the next band is the least at one k-point, among the states within 0.1 eV of the edge.", "The remaining notes are on the crystal's structure and ground state.", "The gap of a halide in r²SCAN is typically 25 to 35% too narrow, by our tests."], "caution": "The crystal's structure or ground state is in some doubt; see the notes after the results.", "structure": {"cell": {"a": 12.211, "b": 7.053, "c": 12.137, "beta": 108.76}, "sites": [["Cs", "8f", 0.1344, 0.2194, 0.633], ["Ba", "4c", 0.25, 0.25, 0], ["Ba", "4e", 0, 0.2578, 0.25], ["F", "8f", 0.0758, 0.2238, 0.0757], ["F", "8f", 0.148, 0.4802, 0.8358], ["F", "8f", 0.1613, 0.0213, 0.3562]], "relaxed_in": "r²SCAN", "starting_structure": "a calculated one from the Alexandria database"}, "values": {"electron_mass_mₑ": 0.52, "electron_masses_by_direction_mₑ": {"along [10−1]": 0.47, "along b": 0.51, "along [101]": 0.57}, "electron_density_of_states_mass_mₑ": 0.51, "effective_density_of_conduction_states_at_300_K_per_cm3": 9.1e+18, "conduction_bottom_at": "Γ", "distance_to_the_next_conduction_band_eV": 0.94, "hole_mass_mₑ": 3.4, "hole_masses_by_direction_mₑ": {"along [10−1]": 1.9, "along b": 5.7, "along [101]": 5.9}, "hole_density_of_states_mass_mₑ": 8.4, "effective_density_of_valence_states_at_300_K_per_cm3": 6.1e+20, "valence_top_at": "Γ", "distance_to_the_next_valence_band_eV": 0.0}, "ground_state": {"method": "r²SCAN", "program": "dft", "energy_above_hull_meV_per_atom": 59, "magnetic_order": "none"}, "notes_on_the_results": {"notes": ["The remaining notes are on the crystal's structure and ground state.", "Learned potentials relaxed some other structures of this formula and put them higher, and DFT didn't calculate them, so one may still be lower."]}, "run_times": {"this_property": ["r²SCAN single point with band energies, 6 runs (20 atoms, 24 k-points): from 20 s (bands at 34 k-points) to 57 s (bands at 266 k-points) on 16 vCPUs, summing to 3.9 min.", "BoltzTraP2, band interpolation and Boltzmann transport (20 atoms, 14 bands, 639 irreducible k-points): 21 s on 4 vCPUs (AMD EPYC).", "Together these used 64 vCPU-minutes."]}}